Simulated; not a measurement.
{"series": "Binding of C₅H₇O₂⁻, to give Al(III) with n × acetylacetonate, at a net charge of +3 − n", "what_changes": "the number of ligands, n", "about": "These values are gathered from the members' own records, and the series may have further members that aren't given here. A pair of members is compared in the methods that have both. The methods disagree on it if two put it in opposite orders, each by more than any stated margin, and it's otherwise too close to tell if one is within that margin. Signs are counted likewise. A percentage is null where the mean size is within the margin. Agreement between methods doesn't show that they're right.", "quantities": [{"quantity": "log₁₀ K of binding, with 12 outer waters", "methods_and_checks": ["Single points in def2-TZVPD and SMD water, with any CCSD(T) in a local approximation (DLPNO) and near its basis limit, on B3LYP-D4's structures and vibrations of the lowest forms that a learned potential proposed, at 25 °C. Any CCSD(T) has ωB97M-V's outer waters. All methods share their arrangements, which scatter by about 6 kJ/mol a solute, so small differences between members may be chance. Against 553 binding constants that were measured, or follow from measured constants, ωB97M-V's values with 12 outer waters were 2.5 powers of ten off on average (50% of their mean size), with a mean error of +1.8. The other methods' average misses were: PBE0-D3(BJ) 3.3, r²SCAN-D4 2.9, CCSD(T) 2.5 (on 131). Between like-charged cases that differ only in the ion or the ligand, the 2741 changes were off by 67% of their measured mean size, and 92% of the 1754 of a power of ten or more had the right sign. Within one oxidation state, the 2708 changes were off by 67% of their measured mean size, and 92% of the 1736 of a power of ten or more had the right sign. The check of ωB97M-V, whose marks were 2 powers of ten, 50% and 85%, was missed."], "members": [{"member": "n = 1", "note": "[Al(H₂O)₆]³⁺ + C₅H₇O₂⁻ ⇌ [Al(C₅H₇O₂)(H₂O)₄]²⁺ + 2 H₂O.", "ωB97M-V": 14.0, "PBE0-D3(BJ)": 15.1, "r²SCAN-D4": 14.0, "CCSD(T)": 13.4}, {"member": "n = 2", "note": "[Al(C₅H₇O₂)(H₂O)₄]²⁺ + C₅H₇O₂⁻ ⇌ [Al(C₅H₇O₂)₂(H₂O)₂]⁺ + 2 H₂O. Its record lists a doubt.", "ωB97M-V": 8.5, "PBE0-D3(BJ)": 8.8, "r²SCAN-D4": 8.0}], "agreement": {"margin": 0.5, "all methods": {"on_each_member's_sign": {"agree": 2, "disagree": 0}, "on_each_pair's_order": {"agree": 1, "disagree": 0}}, "PBE0-D3(BJ) against ωB97M-V": {"on_each_member's_sign": {"agree": 2, "disagree": 0}, "on_each_pair's_order": {"agree": 1, "disagree": 0}, "mean_difference": 0.7, "mean_absolute_difference_as_percent_of_the_mean_size": 6.2, "mean_absolute_difference_in_changes_between_members_as_percent_of_their_mean_size": 14.5}, "r²SCAN-D4 against ωB97M-V": {"on_each_member's_sign": {"agree": 2, "disagree": 0}, "on_each_pair's_order": {"agree": 1, "disagree": 0}, "mean_difference": -0.25, "mean_absolute_difference_as_percent_of_the_mean_size": 2.2, "mean_absolute_difference_in_changes_between_members_as_percent_of_their_mean_size": 9.1}}}, {"quantity": "log₁₀ K of binding, with no outer waters", "methods_and_checks": ["Single points in def2-TZVPD and SMD water, with any CCSD(T) in a local approximation (DLPNO) and near its basis limit, on B3LYP-D4's structures and vibrations of the lowest forms that a learned potential proposed, at 25 °C. Each species' form was chosen by ωB97M-V, allowing for outer waters, and so needn't be its lowest without them, or in another method. Against 553 binding constants that were measured, or follow from measured constants, ωB97M-V's values with no outer waters were 9.3 powers of ten off on average (185% of their mean size), with a mean error of +9.3. The other methods' average misses were: PBE0-D3(BJ) 10.0, r²SCAN-D4 10.1, LC-ωPBE-D3(BJ) 10.4, CCSD(T) 9.1 (on 188). Between like-charged cases that differ only in the ion or the ligand, the 2741 changes were off by 121% of their measured mean size, and 93% of the 1754 of a power of ten or more had the right sign. Within one oxidation state, the 2708 changes were off by 120% of their measured mean size, and 93% of the 1736 of a power of ten or more had the right sign. The check of ωB97M-V, whose marks were 2 powers of ten, 50% and 85%, was missed."], "members": [{"member": "n = 1", "note": "[Al(H₂O)₆]³⁺ + C₅H₇O₂⁻ ⇌ [Al(C₅H₇O₂)(H₂O)₄]²⁺ + 2 H₂O.", "ωB97M-V": 24.6, "PBE0-D3(BJ)": 24.5, "r²SCAN-D4": 23.8, "LC-ωPBE-D3(BJ)": 25.1, "CCSD(T)": 24.0}, {"member": "n = 2", "note": "[Al(C₅H₇O₂)(H₂O)₄]²⁺ + C₅H₇O₂⁻ ⇌ [Al(C₅H₇O₂)₂(H₂O)₂]⁺ + 2 H₂O. Its record lists a doubt.", "ωB97M-V": 20.9, "PBE0-D3(BJ)": 20.6, "r²SCAN-D4": 20.2, "LC-ωPBE-D3(BJ)": 21.4}], "agreement": {"margin": 0.5, "all methods": {"on_each_member's_sign": {"agree": 2, "disagree": 0}, "on_each_pair's_order": {"agree": 1, "disagree": 0}}, "PBE0-D3(BJ) against ωB97M-V": {"on_each_member's_sign": {"agree": 2, "disagree": 0}, "on_each_pair's_order": {"agree": 1, "disagree": 0}, "mean_difference": -0.2, "mean_absolute_difference_as_percent_of_the_mean_size": 0.9, "mean_absolute_difference_in_changes_between_members_as_percent_of_their_mean_size": 5.4}, "r²SCAN-D4 against ωB97M-V": {"on_each_member's_sign": {"agree": 2, "disagree": 0}, "on_each_pair's_order": {"agree": 1, "disagree": 0}, "mean_difference": -0.75, "mean_absolute_difference_as_percent_of_the_mean_size": 3.3, "mean_absolute_difference_in_changes_between_members_as_percent_of_their_mean_size": 2.7}, "LC-ωPBE-D3(BJ) against ωB97M-V": {"on_each_member's_sign": {"agree": 2, "disagree": 0}, "on_each_pair's_order": {"agree": 1, "disagree": 0}, "mean_difference": 0.5, "mean_absolute_difference_as_percent_of_the_mean_size": 2.2, "mean_absolute_difference_in_changes_between_members_as_percent_of_their_mean_size": 0.0}}}, {"quantity": "the product's shortest bond from the centre to that ligand, in Å", "methods_and_checks": ["B3LYP-D4 in C-PCM water, with no outer waters. Each species' form was chosen by ωB97M-V, allowing for outer waters, and so needn't be its lowest without them, or in another method."], "members": [{"member": "n = 1", "note": "In [Al(C₅H₇O₂)(H₂O)₄]²⁺.", "B3LYP-D4": 1.836}, {"member": "n = 2", "note": "In [Al(C₅H₇O₂)₂(H₂O)₂]⁺.", "B3LYP-D4": 1.85}]}]}